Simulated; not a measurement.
{"formula": "NiInSn3", "space_group": "C2/m", "property": "relaxed structure and formation energy", "method": {"name": "r²SCAN", "program": "dft", "known_error": "On alloys and other crystals with few anions or none in our tests, it missed measured formation enthalpies by 0.05 eV per atom and volumes by 1.5% on average. Its competing phases and elements may have used any of our builds. Put on one zero, their energies agreed within 0.13 meV per atom in nine of ten, but about one magnetic run in fifty ended in another state."}, "notes": ["A learned potential took the relaxation's first steps, and DFT finished it. No distortion of lower symmetry was looked for, except any that an order of spins or orbitals brings, so the crystal may be unstable against one.", "The values with spin–orbit coupling rest on a further run, with no atom moved. All the others leave it out.", "The hull is built from a list of measured and predicted phases of these elements, in the same method. Most of those were relaxed by a learned potential and then loosely by DFT, which in a few left the potential's cell as it was.", "In our tests the cohesive energies of 22 transition metals missed by 0.4 eV per atom on average, and a compound carries its elements' errors in proportion.", "The states at the Fermi level are averaged over about 0.1 eV.", "A label such as Sn1 counts that element's sites, in the structure's order.", "Our list of phases has no other structure of this formula, so none was compared.", "r²SCAN puts grey tin, the reference for Sn, about 0.1 eV per atom too far below white tin, the metal (against the real difference in Mehl et al., arXiv:2010.07168). So a metal's formation energy can be about 0.1 eV too high for each Sn atom, as our fit to measured intermetallics also finds, with a wide scatter. That changes its energy above the hull only where elemental Sn is a competing phase."], "structure": {"cell": {"a": 10.623, "b": 8.33, "c": 6.525, "beta": 127.7}, "sites": [["Ni", "4i", 0.2426, 0, 0.3742], ["In", "4i", 0.452, 0, 0.2352], ["Sn", "4i", 0.0577, 0, 0.8341], ["Sn", "8j", 0.2379, 0.3014, 0.2667]], "relaxed_in": "r²SCAN", "before_relaxation": {"source": "a calculated one from the Alexandria database", "space_group": "C2/m", "cell": {"a": 10.7, "b": 8.464, "c": 6.601, "beta": 127.67}, "sites": [["Ni", "4i", 0.2445, 0, 0.3749], ["In", "4i", 0.4506, 0, 0.2328], ["Sn", "4i", 0.0556, 0, 0.8297], ["Sn", "8j", 0.2375, 0.3002, 0.2667]]}}, "values": {"formation_energy_eV_per_atom": 0.019, "energy_above_hull_meV_per_atom": 138, "cohesive_energy_eV_per_atom": 3.35, "band_gap_eV": 0.0, "states_at_fermi_level_per_eV_per_atom": 0.32, "unenhanced_sommerfeld_coefficient_mJ_per_K2_per_mol_of_atoms": 0.75, "density_g_per_cm3": 7.7, "volume_Å3_per_atom": 22.84, "magnetic_order": "none", "formation_energy_with_spin_orbit_eV_per_atom": 0.022, "band_gap_with_spin_orbit_eV": 0.0, "states_at_fermi_level_with_spin_orbit_per_eV_per_atom": 0.31, "dimensions_of_bonding": 3, "is_polar": false, "nearest_neighbours_Å": {"Ni–Sn": 2.59, "Ni–In": 2.63}, "neighbours": {"Ni": "6 Sn at 2.59 to 2.80 Å and 2 In at 2.63 and 2.87 Å", "In": "2 Ni at 2.63 and 2.87 Å, 1 In at 2.95 Å and 5 Sn (2 at 3.07, 1 at 3.31 and 2 at 3.35 Å)", "Sn1": "2 Ni at 2.59 and 2.80 Å, 5 Sn (1 at 3.07, 2 at 3.10 and 2 at 3.37 Å) and 1 In at 3.31 Å", "Sn2": "2 Ni at 2.60 and 2.77 Å, 4 Sn at 3.02 to 3.37 Å and 2 In at 3.07 and 3.35 Å"}, "lowest_mixture_of_other_formulas": [{"formula": "NiInSn", "space_group": "F-43m", "share_of_atoms": 0.6, "formation_energy_eV_per_atom": -0.198, "structure_is_from": "OQMD"}, {"formula": "Sn", "share_of_atoms": 0.4}], "energy_above_that_mixture_meV_per_atom": 138}, "notes_on_the_results": {"notes": ["The formation energy is relative to ferromagnetic fcc Ni, tetragonal In and grey Sn.", "No lower state came from starting with parallel or opposed spins."]}, "run_times": {"relaxation_and_ground_state": ["The learned potential PET-OMat, first guess at the structure, which DFT may not use (10 atoms): 13 s on 4 vCPUs (Intel Xeon).", "r²SCAN single point, 4 runs (10 atoms): from 19 s (45 k-points, spin-polarised) to 25 s (180 k-points, light settings) on 4 vCPUs (Intel Xeon), summing to 90 s.", "r²SCAN single point, 9 runs: from 9 s (10 atoms, 180 k-points, spin-polarised, light settings) to 33 s (20 atoms, 96 k-points, spin-polarised, light settings) on 16 vCPUs (Intel Xeon), summing to 3.3 min.", "r²SCAN relaxation (10 atoms, 180 k-points, 6 steps): 33 s on 16 vCPUs (Intel Xeon).", "r²SCAN single point with band energies (10 atoms, 192 k-points, bands at 282 k-points): 24 s on 16 vCPUs (Intel Xeon).", "r²SCAN single point with density of states (10 atoms, 105 k-points, 840-point k-mesh for the density of states): 20 s on 16 vCPUs (Intel Xeon).", "r²SCAN+SOC single point with density of states (10 atoms, 105 k-points, 840-point k-mesh for the density of states): 74 s on 16 vCPUs (Intel Xeon).", "Together these used 1.7 vCPU-hours."]}}